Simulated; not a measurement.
{"formula": "Pd5SbSe2", "space_group": "I4/mmm", "property": "one free layer's structure and bands, and the energy to peel it off the crystal", "method": {"name": "r²SCAN+rVV10", "program": "dft", "known_error": "In our tests its exfoliation energies lay within the wide scatter of measurements for three crystals and 35% under the one measurement for a fourth, and of gapless layers only graphene has been compared, whose work function it put 0.3 eV too low."}, "notes": ["The layer's values leave out spin–orbit coupling.", "The shortest contact between the crystal's layers is Se–Se.", "The layer was relaxed with about 14 Å of vacuum between its images, keeping its symmetry, and wasn't tested for distortions or unstable vibrations. Its cell is converged to about 0.3% by its stress, with any steps made between relaxations in fixed cells.", "The space group and the ground state are the bulk crystal's, as are the sizes of the errors in the later notes, though their warnings about the method hold for the layer too."], "structure": {"free_layer": {"layer_group_in_its_standard_setting": "p4/mmm", "cell": {"a": 4.056, "b": 4.056, "gamma": 90.0}, "columns": ["element", "x", "y", "height_Å"], "atoms": [["Pd", 0.0, 0.5, -1.931], ["Pd", 0.5, 0.0, -1.931], ["Pd", 0.0, 0.0, 0.0], ["Pd", 0.0, 0.5, 1.931], ["Pd", 0.5, 0.0, 1.931], ["Sb", 0.5, 0.5, 0.0], ["Se", 0.0, 0.0, -3.381], ["Se", 0.0, 0.0, 3.381]], "relaxed_in": "r²SCAN+rVV10"}, "bulk_crystal": {"cell": {"a": 4.07, "c": 17.718}, "sites": [["Pd", "2a", 0, 0, 0], ["Pd", "8g", 0, 0.5, 0.1085], ["Sb", "2b", 0, 0, 0.5], ["Se", "4e", 0, 0, 0.1899]], "relaxed_in": "r²SCAN+rVV10", "starting_structure": "a calculated one from the Alexandria database"}}, "values": {"exfoliation_energy_meV_per_Å2": 33.0, "exfoliation_energy_meV_per_atom": 68, "layer_band_gap_eV": 0.0, "layer_states_at_fermi_level_per_eV_per_atom": 0.51, "layer_work_function_eV": 4.97, "layer_magnetic_order": "none", "layer_thickness_between_outermost_nuclei_Å": 6.76, "layer_strain_when_freed_percent": -0.3, "layer_spacing_in_the_crystal_Å": 8.86, "shortest_contact_between_layers_Å": 3.58}, "ground_state": {"method": "r²SCAN+rVV10", "program": "dft", "energy_above_hull_meV_per_atom": 69, "magnetic_order": "none"}, "run_times": {"this_property": ["r²SCAN+rVV10 single point, 4 runs (8 atoms): from 16 s (196 k-points, spin-polarised, cell with vacuum) to 39 s (1,568 k-points) on 16 vCPUs (AMD EPYC), summing to 89 s.", "r²SCAN+rVV10 single point, 2 runs (8 atoms, 196 k-points, cell with vacuum): 22 to 29 s each on 4 vCPUs (AMD EPYC).", "r²SCAN+rVV10 relaxation in a fixed cell, 5 runs (8 atoms, 196 k-points, cell with vacuum): from 12 s to 15 s (both of those: 5 steps) on 16 vCPUs (AMD EPYC), summing to 66 s.", "r²SCAN+rVV10 single point with band energies (8 atoms, 196 k-points, bands at 96 k-points, cell with vacuum): 12 s on 16 vCPUs (AMD EPYC).", "Together these used 48 vCPU-minutes."]}}